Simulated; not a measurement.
{"formula": "Sr2SnS4", "space_group": "Ama2", "property": "point defect", "of": {"defect": "S on Sn's site"}, "method": {"name": "HSE06 supercell at one k-point, with the atoms held where r²SCAN+rVV10 left them after a search in PBEsol, and corrected for its size", "program": "VASP 6.6.1, with our DFT code for the band gap and the permittivities, and pydefect 0.10.1 for the correction"}, "notes": ["Charges from +2 to −2 were calculated, in a supercell of 56 atoms whose images lie 12.3 Å apart. There, at one mean-value k-point, away from Γ, VASP relaxed 19 defect structures with PBEsol, and then, with r²SCAN+rVV10, the best at each charge that the defect held. A relaxation stops, often at its first step in the second functional, once it is predicted to gain under 4 meV more in the first or 8 meV in the second, and that gain is counted. One that runs out of steps may have up to 50 meV left. The size correction (after Kumagai and Oba) uses a static permittivity of 10.5 to 11.2 by axis.", "Only the nearest neighbours are listed, so longer bonds may be left out.", "The remaining notes are on the crystal's structure and ground state.", "The gap in r²SCAN+rVV10 is typically 20 to 30% too narrow, by our tests."], "caution": "Some of these results are doubtful; see the notes after them.", "structure": {"cell": {"a": 9.981, "b": 10.312, "c": 7.269}, "sites": [["Sr", "4a", 0, 0, 0], ["Sr", "4b", 0.25, 0.1912, 0.4607], ["Sn", "4b", 0.25, 0.2773, 0.9725], ["S", "4b", 0.25, 0.0701, 0.8145], ["S", "4b", 0.25, 0.4396, 0.7378], ["S", "8c", 0.0546, 0.2742, 0.1646]], "relaxed_in": "r²SCAN+rVV10", "starting_structure": "a measured one from the Crystallography Open Database"}, "values": {"host_band_gap_eV": 3.61, "stable_charges": [2, 0, -2], "further_charges_may_be_stable": true, "transition_levels": [{"charges": "+2/0", "above_valence_band_eV": 1.29, "below_conduction_band_eV": 2.32}, {"charges": "0/-2", "above_valence_band_eV": 2.19, "below_conduction_band_eV": 1.42}]}, "ground_state": {"method": "r²SCAN+rVV10", "program": "our DFT code", "energy_above_hull_meV_per_atom": 20, "magnetic_order": "none"}, "notes_on_the_results": {"notes": ["VASP then ran HSE06 on five of the defect's structures and on the perfect cell, with the atoms held. Those are the states that were stable in r²SCAN or might become so, and the hybrid hasn't tested any other charge. The valence-band top is the perfect cell's highest level, moved by r²SCAN's step from its k-point to the true top, and the gap of 3.6 eV is HSE06's by our DFT code. These values leave out spin–orbit coupling, which narrows the ground state's gap by 0.02 eV.", "As the Fermi level rises through the gap, the defect's charge goes from +2 to 0, then −2. (+2/0) lies 1.29 eV above the valence-band top and 2.32 eV below the conduction-band bottom. It takes more than one electron at once, but there the charge +1 lies 0.06 eV higher, so near that a negative U isn't shown. (0/−2) lies 2.19 eV above the valence-band top and 1.42 eV below the conduction-band bottom. It takes more than one electron at once (negative U), and there the charge −1 lies 0.13 eV higher.", "Counting from the valence-band top, the study from r²SCAN+rVV10's energies, in the same gap, has (+2/0) at 1.18 eV; (0/−2) at 2.13 eV.", "At a charge of +2, it has 4 S at 2.01 to 2.05 Å, where Sn had 4 S at 2.39 to 2.43 Å. At a charge of 0, it has 3 S at 2.05 to 2.10 Å, where Sn had 4 S at 2.39 to 2.43 Å (of which 1 S is now 3.25 Å away), and one S atom has moved 0.8 Å away from the defect's site. At a charge of −2, it has 2 S at 2.15 Å, where Sn had 4 S at 2.39 to 2.43 Å (of which 2 S are now 2.80 to 3.87 Å away), and lies 0.6 Å off the site, and one S atom has moved 0.9 Å away from the defect's site.", "HSE06 often makes so wide a gap too narrow, by a few tenths of an eV or, in the widest, by over 2 eV, so levels may lie further from one edge or both than is given, and one just inside the true gap may be missed."], "on_the_method": {"known_error": "This sort of defect wasn't checked systematically, but donors' levels deeper than 0.1 eV were 0.3 eV from measured ones on average, and anion vacancies' 0.5 eV."}}, "run_times": {"this_property": ["Our DFT code, r²SCAN single point, 2 runs (14 atoms): 14 s (32 k-points) and 26 s (108 k-points) on 4 vCPUs (AMD EPYC).", "Our DFT code, r²SCAN single point with band energies (14 atoms, 32 k-points, bands at 55 k-points): 16 s on 16 vCPUs (AMD EPYC).", "Our DFT code, r²SCAN single point with band energies (14 atoms, 32 k-points, bands at 15 k-points): 21 s on 4 vCPUs (AMD EPYC).", "Our DFT code, HSE06 single point with band energies (14 atoms, 18 k-points, bands at 2 k-points): 54 s on 16 vCPUs (AMD EPYC).", "Our DFT code, r²SCAN single point with band energies (14 atoms, 63 k-points, bands at 4 k-points): 15 s on 4 vCPUs (AMD EPYC).", "Our DFT code, r²SCAN DFPT Γ-point phonons, permittivity and Born charges with their ground state (14 atoms, 32 k-points, further k-points of its own for the field's response): 35 s on 16 vCPUs (AMD EPYC).", "pydefect, finite-size charge corrections, 22 runs: 2 s each on 4 vCPUs, summing to 44 s.", "Its runs, timed or not, include those on the perfect crystal, and the semilocal search for the defect's structures."]}}